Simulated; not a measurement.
{"material": "TiSi on CdZnTe₂(110)", "family": "semiconductors under one contact", "design": {"semiconductor": "CdZnTe2", "face": "(110)", "contact": "TiSi"}, "name": "TiSi on CdZnTe₂(110)", "semiconductor": "CdZnTe2", "semiconductor_face": "(110)", "contact": "TiSi", "contact_structure": "FeB type", "contact_space_group": "Pnma", "spin": "none, so any magnetic order is left out", "terminating_element": null, "segregated_element": null, "method": "Periodic cells of alternating semiconductor and contact, each with two interfaces and its own orientation of the contact, which takes the strain. The learned potential PET-MAD chose each cell's endings and arrangement. Our DFT code then relaxed all but the semiconductor's middle in r²SCAN (PAW, 480 eV). A barrier joins r²SCAN's Fermi level to the bulk's HSE06 band edges through the electrostatic potential in that middle, with spin–orbit coupling in the valence edge. It and the interface energy are means of the cell's two interfaces. The interface energy is against the bulk semiconductor and the strained contact, whose strain energy is the learned potential's, at the chemical potentials given, which are in the middle of any range that is left free, and against the pure element for any added atoms. That with no reservoir has each cell at the potentials that favour it least, of those that the two crystals allow with the difference between the two mixed elements held as given. A relaxation has settled once its forces are under 0.12 eV/Å and the next step promises under 0.03 eV, or once they are under 0.35 eV/Å and two steps have gained under 0.03 eV.", "check_against_measurements": {"summary": "The calculated electron barriers were compared with 84 published values, for cleanly laid metals and a few silicides on 16 semiconductors, and their difference between two semiconductors under one contact was 0.42 eV off (root mean square), or 0.38 eV without two partly finished cases. Diamond, SiC, GaN and ZnO were then set aside, as their barriers had been 0.6 to 1.2 eV off in separate checks of changing the contact, and on the other eleven it was 0.30 eV off, against 0.58 eV for predicting none, with barriers that were 0.16 eV too low on average, and nearly 0.4 eV on ZnS, ZnTe and CdTe. The difference between two contacts on one III–V crystal was worse than predicting none, and so was that between two nitrides or other such compounds on Si or Ge. On Ge, counting a later comparison, six of the seven contacts that were calculated under 0.35 eV measure 0.49 to 0.60. The ordered alloys, InAs, GaSb, AlSb, AlP, BP, BAs, BeTe, CdSe, the polar faces of CdS, compound contacts on any of these but Si and Ge, hole barriers, interface energies and the effect of changing the face are unchecked.", "properties": {"electron barrier": {"bar": "missed, with an error in a change of 0.42 eV, against a bar of 0.40 and 1.50 for predicting no change, once two partly finished cases are counted", "least_change_taken_as_resolved": "0.45 eV"}}, "failed": {"a barrier's change between two contacts on one III–V crystal": "an error in a change of 0.22 eV, against a bar of 0.40 and 0.17 for predicting no change", "a barrier's change between two nitrides or other such compounds on Si or Ge": "an error in a change of 0.36 eV, against a bar of 0.40 and 0.26 for predicting no change"}}, "notes": ["every interface is clean and at 0 K; the search lets the outer 3 to 4 Å of each crystal mix, which for a reactive metal can take up most or all of the contact, as that may be only 11 Å thick", "the search is short and can miss the lowest arrangement, and the barriers have no image lowering or band bending", "the k-mesh is shifted to leave out the zone's centre, so states at a band's very edge aren't sampled; a negative barrier means that the Fermi level lies in the band, and its size is rough", "VASP supplied the band edges' small steps from the k-mesh to the true extrema, and the spin–orbit shift", "the two mixed elements' chemical potentials differ as the energies of formation of CdTe and ZnTe do, or as nearly as the contact allows", "CdZnTe₂ is an ordered crystal, which stands for the alloy with equal parts", "a parent compound's calculated gap is 0.2 to 0.4 eV too narrow, so this crystal's is probably narrower than the real alloy's"], "caution": "Some of these results are doubtful; see the notes after them.", "electron_barrier_eV": 0.39, "hole_barrier_eV": 1.09, "hse06_band_gap_eV": 1.48, "interface_energy_J_per_m2": 0.83, "interface_energy_with_no_reservoir_J_per_m2": 1.81, "values_are": "means over the cells", "cells_without_a_result": 0, "barrier_standard_error_eV": 0.11, "barrier_standard_error_is": "from the difference between a cell's two interfaces", "chemical_potentials_against_the_elements_eV": {"Cd": -0.56, "Zn": -0.56, "Te": -0.56, "Ti": -0.8, "Si": -0.8}, "cells": [{"contact_face": "(100)", "contact_strains_percent": [4.1, 0.7], "area_angstrom2": 57.0, "formula": "Cd11Si24Te27Ti30Zn11", "electron_barrier_eV": 0.33, "hole_barrier_eV": 1.15, "interface_energy_J_per_m2": 0.88, "rough_electron_barriers_at_the_semiconductors_upper_and_lower_faces_from_the_field_in_its_middle_eV": [0.12, 0.54], "k_mesh": [4, 4, 1], "largest_force_eV_per_angstrom": 0.07, "relaxation_settled": true, "thickest_mixed_layer_angstrom": 0.0, "contact_atoms": 54, "contact_atoms_over_3.6_angstrom_from_the_semiconductors": 42, "structure_from_the_learned_potential": {"lattice_angstrom": [[0.0, 6.376, 0.0], [-8.936, 0.0, 0.0], [-3.451, -2.708, 42.825]], "species": ["Ti", "Ti", "Ti", "Si", "Si", "Si", "Si", "Si", "Si", "Ti", "Ti", "Ti", "Ti", "Ti", "Ti", "Te", "Te", "Zn", "Te", "Te", "Te", "Cd", "Cd", "Zn", "Te", "Zn", "Te", "Te", "Cd", "Te", "Cd", "Zn", "Te", "Zn", "Te", "Te", "Cd", "Te", "Cd", "Zn", "Te", "Zn", "Te", "Te", "Cd", "Te", "Cd", "Zn", "Te", "Zn", "Te", "Te", "Cd", "Te", "Cd", "Zn", "Zn", "Te", "Te", "Te", "Cd", "Te", "Te", "Te", "Ti", "Ti", "Ti", "Ti", "Ti", "Ti", "Si", "Si", "Si", "Si", "Si", "Si", "Ti", "Ti", "Ti", "Ti", "Ti", "Ti", "Si", "Si", "Si", "Si", "Si", "Si", "Ti", "Ti", "Ti", "Ti", "Ti", "Ti", "Si", "Si", "Si", "Si", "Si", "Si", "Ti", "Ti", "Ti"], "cartesian_positions_angstrom": [[-5.807, 2.602, -17.216], [-8.819, 0.436, -17.187], [-2.818, 4.713, -17.184], [-7.275, 4.672, -16.414], [-4.239, 0.407, -16.352], [-1.297, 2.482, -16.329], [-6.614, 0.548, -15.844], [-3.643, 2.696, -15.818], [-0.706, 4.787, -15.668], [-5.057, 4.739, -15.077], [-7.989, 2.605, -15.068], [-2.143, 0.487, -14.796], [-5.154, 1.649, -14.135], [-7.991, 5.805, -14.102], [-2.116, 3.424, -13.967], [-6.52, 3.772, -12.948], [-0.244, 1.512, -12.868], [-3.717, 5.441, -12.784], [-3.453, 1.728, -12.096], [-0.098, 5.023, -10.149], [-4.432, 5.008, -10.03], [-2.23, 3.308, -9.754], [-6.765, 3.492, -9.771], [-4.471, 0.043, -7.789], [-6.73, 1.459, -7.858], [-8.938, -0.084, -7.852], [-2.213, 1.417, -7.755], [-4.468, 4.912, -5.585], [-6.702, 3.188, -5.585], [-8.936, 4.912, -5.585], [-2.234, 3.188, -5.585], [-4.468, 0.0, -3.351], [-6.702, 1.464, -3.351], [-8.936, 0.0, -3.351], [-2.234, 1.464, -3.351], [-4.468, 4.912, -1.117], [-6.702, 3.188, -1.117], [-8.936, 4.912, -1.117], [-2.234, 3.188, -1.117], [-4.468, 0.0, 1.117], [-6.702, 1.464, 1.117], [-8.936, 0.0, 1.117], [-2.234, 1.464, 1.117], [-4.468, 4.912, 3.351], [-6.702, 3.188, 3.351], [-8.936, 4.912, 3.351], [-2.234, 3.188, 3.351], [-4.468, 0.0, 5.585], [-6.702, 1.464, 5.585], [-8.936, 0.0, 5.585], [-2.234, 1.464, 5.585], [-4.452, 4.879, 7.797], [-6.688, 3.183, 7.84], [-8.957, 4.851, 7.764], [-2.257, 3.108, 7.859], [-0.082, 0.341, 9.558], [-4.38, 0.257, 9.724], [-6.698, 1.452, 10.15], [-2.224, 1.616, 10.238], [-4.587, 5.71, 13.036], [-6.552, 1.393, 13.066], [-7.849, 3.974, 13.265], [-0.563, 0.193, 13.296], [-3.589, 2.455, 13.804], [-5.562, 4.051, 14.952], [-2.657, 0.026, 15.007], [-8.65, 2.09, 15.04], [-5.43, 0.955, 15.811], [-8.572, 5.181, 15.82], [-2.53, 3.061, 16.133], [-4.12, 5.256, 16.742], [-7.096, 3.134, 16.758], [-1.141, 1.028, 16.82], [-7.682, 0.82, 17.194], [-1.75, 5.15, 17.292], [-4.761, 2.974, 17.328], [-6.296, 5.189, 18.12], [-0.322, 3.077, 18.152], [-3.33, 0.933, 18.154], [-6.3, 1.968, 19.13], [-3.3, 4.12, 19.137], [-0.294, 6.245, 19.131], [-4.749, 6.171, 19.97], [-1.762, 1.927, 19.976], [-7.71, 4.054, 19.973], [-7.08, 6.323, 20.565], [-4.108, 2.073, 20.55], [-1.122, 4.206, 20.552], [-5.538, 4.13, 21.385], [-2.566, 6.259, 21.384], [-8.519, 2.009, 21.382], [-5.538, 0.944, 22.383], [-2.566, 3.072, 22.379], [-8.523, 5.199, 22.385], [-4.103, 5.26, 23.211], [-1.13, 1.014, 23.217], [-7.075, 3.143, 23.208], [-7.713, 0.876, 23.792], [-4.741, 2.988, 23.802], [-1.773, 5.117, 23.802], [-6.274, 5.188, 24.628], [-3.329, 0.923, 24.637], [-0.309, 3.069, 24.613]]}, "structure_relaxed_in_r2scan": {"lattice_angstrom": [[0.0, 6.376, 0.0], [-8.936, 0.0, 0.0], [-3.448, -2.717, 42.76]], "species": ["Ti", "Ti", "Ti", "Si", "Si", "Si", "Si", "Si", "Si", "Ti", "Ti", "Ti", "Ti", "Ti", "Ti", "Te", "Te", "Zn", "Te", "Te", "Te", "Cd", "Cd", "Zn", "Te", "Zn", "Te", "Te", "Cd", "Te", "Cd", "Zn", "Te", "Zn", "Te", "Te", "Cd", "Te", "Cd", "Zn", "Te", "Zn", "Te", "Te", "Cd", "Te", "Cd", "Zn", "Te", "Zn", "Te", "Te", "Cd", "Te", "Cd", "Zn", "Zn", "Te", "Te", "Te", "Cd", "Te", "Te", "Te", "Ti", "Ti", "Ti", "Ti", "Ti", "Ti", "Si", "Si", "Si", "Si", "Si", "Si", "Ti", "Ti", "Ti", "Ti", "Ti", "Ti", "Si", "Si", "Si", "Si", "Si", "Si", "Ti", "Ti", "Ti", "Ti", "Ti", "Ti", "Si", "Si", "Si", "Si", "Si", "Si", "Ti", "Ti", "Ti"], "cartesian_positions_angstrom": [[-5.811, 2.624, -17.202], [-8.816, 0.449, -17.167], [-2.811, 4.722, -17.162], [-7.281, 4.686, -16.423], [-4.261, 0.424, -16.373], [-1.294, 2.502, -16.359], [-6.595, 0.554, -15.847], [-3.624, 2.687, -15.837], [-0.687, 4.775, -15.687], [-5.05, 4.716, -15.106], [-7.989, 2.599, -15.079], [-2.139, 0.495, -14.87], [-5.156, 1.706, -14.141], [-7.985, 5.816, -14.114], [-2.099, 3.426, -13.981], [-6.531, 3.8, -12.964], [-0.268, 1.497, -12.889], [-3.674, 5.474, -12.842], [-3.478, 1.728, -12.086], [-0.096, 4.995, -10.131], [-4.429, 5.007, -10.022], [-2.247, 3.299, -9.764], [-6.745, 3.49, -9.786], [-4.471, 0.04, -7.804], [-6.729, 1.458, -7.857], [-8.941, -0.086, -7.868], [-2.213, 1.415, -7.746], [-4.468, 4.912, -5.585], [-6.702, 3.188, -5.585], [-8.936, 4.912, -5.585], [-2.234, 3.188, -5.585], [-4.468, 0.0, -3.351], [-6.702, 1.464, -3.351], [-8.936, 0.0, -3.351], [-2.234, 1.464, -3.351], [-4.468, 4.912, -1.117], [-6.702, 3.188, -1.117], [-8.936, 4.912, -1.117], [-2.234, 3.188, -1.117], [-4.468, 0.0, 1.117], [-6.702, 1.464, 1.117], [-8.936, 0.0, 1.117], [-2.234, 1.464, 1.117], [-4.468, 4.912, 3.351], [-6.702, 3.188, 3.351], [-8.936, 4.912, 3.351], [-2.234, 3.188, 3.351], [-4.468, 0.0, 5.585], [-6.702, 1.464, 5.585], [-8.936, 0.0, 5.585], [-2.234, 1.464, 5.585], [-4.455, 4.886, 7.804], [-6.69, 3.169, 7.879], [-8.959, 4.852, 7.764], [-2.266, 3.107, 7.884], [-0.067, 0.359, 9.556], [-4.402, 0.26, 9.763], [-6.707, 1.477, 10.174], [-2.224, 1.611, 10.241], [-4.554, 5.682, 13.002], [-6.556, 1.32, 13.207], [-7.843, 3.949, 13.284], [-0.557, 0.2, 13.327], [-3.599, 2.415, 13.846], [-5.538, 4.024, 14.954], [-2.659, 0.01, 15.01], [-8.668, 2.107, 15.061], [-5.436, 0.985, 15.928], [-8.584, 5.163, 15.836], [-2.488, 3.052, 16.146], [-4.113, 5.254, 16.756], [-7.075, 3.124, 16.781], [-1.14, 1.026, 16.838], [-7.705, 0.827, 17.229], [-1.758, 5.162, 17.318], [-4.748, 3.004, 17.362], [-6.293, 5.206, 18.108], [-0.329, 3.088, 18.149], [-3.336, 0.943, 18.145], [-6.298, 1.982, 19.146], [-3.29, 4.151, 19.164], [-0.308, 6.26, 19.158], [-4.751, 6.181, 19.965], [-1.768, 1.938, 19.964], [-7.719, 4.062, 19.961], [-7.072, 6.317, 20.55], [-4.105, 2.078, 20.535], [-1.114, 4.205, 20.546], [-5.542, 4.124, 21.342], [-2.562, 6.262, 21.345], [-8.517, 2.005, 21.336], [-5.536, 0.939, 22.369], [-2.558, 3.066, 22.373], [-8.52, 5.195, 22.373], [-4.098, 5.257, 23.166], [-1.122, 1.015, 23.174], [-7.074, 3.137, 23.168], [-7.717, 0.883, 23.748], [-4.748, 2.998, 23.752], [-1.775, 5.128, 23.759], [-6.278, 5.193, 24.552], [-3.326, 0.939, 24.553], [-0.322, 3.078, 24.532]]}}, {"contact_face": "(101)", "contact_strains_percent": [0.8, -5.1], "area_angstrom2": 85.5, "formula": "Cd18Si36Te42Ti43Zn17", "electron_barrier_eV": 0.45, "hole_barrier_eV": 1.03, "interface_energy_J_per_m2": 0.77, "rough_electron_barriers_at_the_semiconductors_upper_and_lower_faces_from_the_field_in_its_middle_eV": [0.38, 0.51], "k_mesh": [4, 2, 1], "largest_force_eV_per_angstrom": 0.111, "relaxation_settled": true, "thickest_mixed_layer_angstrom": 0.0, "contact_atoms": 79, "contact_atoms_over_3.6_angstrom_from_the_semiconductors": 57, "structure_from_the_learned_potential": {"lattice_angstrom": [[4.468, 6.376, 0.0], [-8.936, 6.376, 0.0], [1.399, 3.3, 43.027]], "species": ["Ti", "Ti", "Ti", "Si", "Si", "Si", "Si", "Si", "Si", "Si", "Si", "Si", "Ti", "Si", "Si", "Si", "Ti", "Ti", "Ti", "Ti", "Ti", "Ti", "Ti", "Ti", "Te", "Zn", "Te", "Te", "Te", "Te", "Zn", "Te", "Cd", "Te", "Cd", "Cd", "Te", "Zn", "Te", "Zn", "Te", "Zn", "Te", "Te", "Cd", "Te", "Cd", "Te", "Cd", "Zn", "Te", "Zn", "Te", "Zn", "Te", "Te", "Cd", "Te", "Cd", "Te", "Cd", "Zn", "Te", "Zn", "Te", "Zn", "Te", "Te", "Cd", "Te", "Cd", "Te", "Cd", "Zn", "Te", "Zn", "Te", "Zn", "Te", "Te", "Cd", "Te", "Cd", "Te", "Cd", "Zn", "Zn", "Zn", "Te", "Te", "Te", "Te", "Cd", "Cd", "Cd", "Te", "Te", "Te", "Te", "Te", "Te", "Ti", "Ti", "Ti", "Ti", "Ti", "Ti", "Ti", "Ti", "Si", "Si", "Ti", "Ti", "Si", "Si", "Si", "Si", "Si", "Si", "Si", "Si", "Si", "Si", "Ti", "Ti", "Ti", "Ti", "Ti", "Ti", "Ti", "Ti", "Ti", "Ti", "Ti", "Ti", "Si", "Si", "Si", "Si", "Si", "Si", "Si", "Si", "Si", "Si", "Si", "Si", "Ti", "Ti", "Ti", "Ti", "Ti", "Ti", "Ti", "Ti", "Ti"], "cartesian_positions_angstrom": [[-0.557, 7.642, -17.388], [-3.54, 9.774, -17.382], [2.427, 5.508, -17.383], [1.932, 8.002, -17.348], [-1.04, 10.143, -17.347], [-4.01, 12.27, -17.332], [-2.045, 5.521, -16.994], [-5.038, 7.638, -16.991], [0.937, 3.378, -16.98], [-2.796, 7.644, -16.179], [-5.783, 9.748, -16.166], [0.184, 5.502, -16.161], [-1.303, 3.37, -15.878], [-3.766, 3.066, -15.831], [-0.825, 0.908, -15.799], [-6.738, 5.176, -15.793], [-4.278, 5.523, -15.828], [-7.277, 7.627, -15.771], [-4.58, 11.427, -14.828], [-1.574, 9.323, -14.827], [1.308, 7.233, -14.78], [-4.579, 8.274, -14.473], [-1.611, 6.176, -14.471], [1.383, 4.02, -14.413], [-1.281, 3.672, -13.169], [-4.397, 5.61, -13.166], [-6.858, 8.058, -12.908], [-3.301, 10.015, -12.858], [2.767, 5.927, -12.825], [-0.414, 8.049, -12.664], [0.243, 5.575, -12.181], [-4.476, 5.122, -10.326], [-6.563, 9.399, -10.132], [-4.568, 11.336, -9.839], [-2.321, 3.417, -9.974], [-2.239, 9.869, -9.85], [0.122, 4.771, -9.744], [-4.469, 6.38, -7.862], [-2.22, 7.856, -7.893], [-8.992, 6.398, -7.724], [-6.718, 7.79, -7.841], [0.022, 6.46, -7.708], [2.205, 7.917, -7.886], [-4.468, 4.912, -5.585], [-2.234, 9.564, -5.585], [-4.468, 11.288, -5.585], [2.234, 3.188, -5.585], [0.0, 4.912, -5.585], [-2.234, 3.188, -5.585], [-4.468, 6.376, -3.351], [-2.234, 7.841, -3.351], [-8.936, 6.376, -3.351], [-6.702, 7.841, -3.351], [0.0, 6.376, -3.351], [2.234, 7.841, -3.351], [-4.468, 4.912, -1.117], [-2.234, 9.564, -1.117], [-4.468, 11.288, -1.117], [2.234, 3.188, -1.117], [0.0, 4.912, -1.117], [-2.234, 3.188, -1.117], [-4.468, 6.376, 1.117], [-2.234, 7.841, 1.117], [-8.936, 6.376, 1.117], [-6.702, 7.841, 1.117], [0.0, 6.376, 1.117], [2.234, 7.841, 1.117], [-4.468, 4.912, 3.351], [-2.234, 9.564, 3.351], [-4.468, 11.288, 3.351], [2.234, 3.188, 3.351], [0.0, 4.912, 3.351], [-2.234, 3.188, 3.351], [-4.468, 6.376, 5.585], [-2.234, 7.841, 5.585], [-8.936, 6.376, 5.585], [-6.702, 7.841, 5.585], [0.0, 6.376, 5.585], [2.234, 7.841, 5.585], [-4.456, 4.932, 7.85], [-2.211, 9.566, 7.87], [-4.495, 11.251, 7.798], [2.266, 3.014, 7.994], [0.05, 4.806, 7.656], [-2.239, 3.19, 7.78], [0.096, 0.426, 9.558], [-0.134, 6.401, 9.701], [-4.443, 6.349, 10.126], [2.16, 7.834, 10.032], [-2.258, 7.946, 10.259], [-6.66, 7.877, 10.419], [-0.023, 4.835, 11.761], [-2.622, 3.898, 11.466], [-4.884, 5.136, 12.594], [-1.153, 7.16, 12.906], [4.056, 5.971, 14.463], [1.121, 8.08, 14.51], [-2.029, 10.046, 14.536], [-5.762, 7.713, 14.761], [0.099, 3.598, 14.949], [-2.728, 5.797, 14.98], [-6.269, 10.239, 15.363], [-5.178, 5.48, 16.27], [-8.14, 7.632, 16.284], [-2.219, 3.417, 16.314], [-0.643, 8.751, 16.594], [2.317, 6.603, 16.591], [-3.691, 10.9, 16.6], [-5.457, 8.328, 17.581], [-2.968, 8.675, 17.604], [0.012, 6.54, 17.614], [0.525, 4.066, 17.669], [-2.467, 6.206, 17.682], [3.0, 4.443, 17.734], [-6.943, 6.184, 17.996], [-0.985, 1.929, 18.009], [-3.968, 4.073, 18.025], [-4.713, 6.203, 18.799], [-7.682, 8.305, 18.815], [-1.726, 4.065, 18.821], [-1.246, 7.951, 19.153], [-4.209, 10.049, 19.159], [1.721, 5.842, 19.169], [1.241, 8.324, 19.222], [-1.728, 10.44, 19.224], [-4.701, 12.56, 19.237], [-0.557, 5.762, 20.263], [-3.523, 7.871, 20.259], [2.424, 3.628, 20.255], [-3.484, 4.763, 20.586], [-6.453, 6.879, 20.582], [-0.497, 2.63, 20.586], [-0.812, 8.572, 21.613], [-3.791, 10.698, 21.611], [2.169, 6.448, 21.619], [-2.785, 2.568, 21.688], [-5.766, 4.69, 21.691], [0.196, 0.441, 21.694], [-2.304, 6.444, 22.031], [-5.282, 8.569, 22.025], [0.676, 4.321, 22.028], [-0.072, 6.438, 22.824], [-3.053, 8.562, 22.82], [2.906, 4.311, 22.823], [-4.06, 3.937, 23.17], [-7.039, 6.065, 23.172], [-1.079, 1.814, 23.17], [-1.565, 4.306, 23.232], [-4.545, 6.432, 23.233], [-7.52, 8.56, 23.241], [1.106, 8.118, 24.277], [-1.881, 10.248, 24.269], [4.077, 5.995, 24.276], [-1.824, 7.125, 24.589], [-4.804, 9.251, 24.591], [1.151, 4.996, 24.597]]}, "structure_relaxed_in_r2scan": {"lattice_angstrom": [[4.468, 6.376, 0.0], [-8.936, 6.376, 0.0], [1.418, 3.358, 43.04]], "species": ["Ti", "Ti", "Ti", "Si", "Si", "Si", "Si", "Si", "Si", "Si", "Si", "Si", "Ti", "Si", "Si", "Si", "Ti", "Ti", "Ti", "Ti", "Ti", "Ti", "Ti", "Ti", "Te", "Zn", "Te", "Te", "Te", "Te", "Zn", "Te", "Cd", "Te", "Cd", "Cd", "Te", "Zn", "Te", "Zn", "Te", "Zn", "Te", "Te", "Cd", "Te", "Cd", "Te", "Cd", "Zn", "Te", "Zn", "Te", "Zn", "Te", "Te", "Cd", "Te", "Cd", "Te", "Cd", "Zn", "Te", "Zn", "Te", "Zn", "Te", "Te", "Cd", "Te", "Cd", "Te", "Cd", "Zn", "Te", "Zn", "Te", "Zn", "Te", "Te", "Cd", "Te", "Cd", "Te", "Cd", "Zn", "Zn", "Zn", "Te", "Te", "Te", "Te", "Cd", "Cd", "Cd", "Te", "Te", "Te", "Te", "Te", "Te", "Ti", "Ti", "Ti", "Ti", "Ti", "Ti", "Ti", "Ti", "Si", "Si", "Ti", "Ti", "Si", "Si", "Si", "Si", "Si", "Si", "Si", "Si", "Si", "Si", "Ti", "Ti", "Ti", "Ti", "Ti", "Ti", "Ti", "Ti", "Ti", "Ti", "Ti", "Ti", "Si", "Si", "Si", "Si", "Si", "Si", "Si", "Si", "Si", "Si", "Si", "Si", "Ti", "Ti", "Ti", "Ti", "Ti", "Ti", "Ti", "Ti", "Ti"], "cartesian_positions_angstrom": [[-0.551, 7.639, -17.407], [-3.526, 9.758, -17.412], [2.437, 5.498, -17.426], [1.937, 7.983, -17.371], [-1.042, 10.127, -17.366], [-4.017, 12.245, -17.361], [-2.029, 5.521, -17.013], [-5.029, 7.64, -17.01], [0.948, 3.371, -17.02], [-2.785, 7.64, -16.163], [-5.769, 9.762, -16.212], [0.215, 5.502, -16.226], [-1.281, 3.375, -15.911], [-3.76, 3.05, -15.886], [-0.812, 0.905, -15.839], [-6.745, 5.179, -15.844], [-4.275, 5.518, -15.878], [-7.267, 7.636, -15.835], [-4.585, 11.418, -14.791], [-1.562, 9.338, -14.81], [1.308, 7.217, -14.774], [-4.594, 8.345, -14.502], [-1.481, 6.203, -14.515], [1.413, 4.063, -14.483], [-1.315, 3.682, -13.209], [-4.689, 5.586, -13.249], [-6.854, 8.078, -12.924], [-3.269, 10.025, -12.816], [2.767, 5.948, -12.794], [-0.409, 8.043, -12.637], [0.246, 5.538, -12.199], [-4.508, 5.176, -10.323], [-6.564, 9.357, -10.184], [-4.569, 11.295, -9.805], [-2.343, 3.491, -9.989], [-2.215, 9.878, -9.79], [0.128, 4.741, -9.739], [-4.498, 6.37, -7.864], [-2.229, 7.834, -7.866], [-9.034, 6.411, -7.727], [-6.74, 7.789, -7.832], [0.023, 6.449, -7.733], [2.182, 7.946, -7.902], [-4.468, 4.912, -5.585], [-2.234, 9.564, -5.585], [-4.468, 11.288, -5.585], [2.234, 3.188, -5.585], [0.0, 4.912, -5.585], [-2.234, 3.188, -5.585], [-4.468, 6.376, -3.351], [-2.234, 7.841, -3.351], [-8.936, 6.376, -3.351], [-6.702, 7.841, -3.351], [0.0, 6.376, -3.351], [2.234, 7.841, -3.351], [-4.468, 4.912, -1.117], [-2.234, 9.564, -1.117], [-4.468, 11.288, -1.117], [2.234, 3.188, -1.117], [0.0, 4.912, -1.117], [-2.234, 3.188, -1.117], [-4.468, 6.376, 1.117], [-2.234, 7.841, 1.117], [-8.936, 6.376, 1.117], [-6.702, 7.841, 1.117], [0.0, 6.376, 1.117], [2.234, 7.841, 1.117], [-4.468, 4.912, 3.351], [-2.234, 9.564, 3.351], [-4.468, 11.288, 3.351], [2.234, 3.188, 3.351], [0.0, 4.912, 3.351], [-2.234, 3.188, 3.351], [-4.468, 6.376, 5.585], [-2.234, 7.841, 5.585], [-8.936, 6.376, 5.585], [-6.702, 7.841, 5.585], [0.0, 6.376, 5.585], [2.234, 7.841, 5.585], [-4.467, 4.926, 7.85], [-2.227, 9.552, 7.892], [-4.506, 11.261, 7.816], [2.261, 3.002, 8.009], [0.046, 4.796, 7.631], [-2.249, 3.178, 7.794], [0.062, 0.45, 9.579], [-0.149, 6.394, 9.683], [-4.438, 6.342, 10.133], [2.124, 7.859, 10.056], [-2.252, 7.935, 10.27], [-6.66, 7.855, 10.421], [-0.041, 4.746, 11.672], [-2.719, 4.052, 11.347], [-4.81, 5.276, 12.78], [-1.055, 7.045, 12.935], [4.003, 5.887, 14.45], [1.145, 8.104, 14.463], [-2.024, 10.036, 14.483], [-5.785, 7.667, 14.753], [0.066, 3.575, 14.938], [-2.705, 5.822, 15.013], [-6.312, 10.17, 15.368], [-5.197, 5.43, 16.303], [-8.199, 7.56, 16.296], [-2.26, 3.4, 16.34], [-0.662, 8.726, 16.553], [2.267, 6.582, 16.549], [-3.692, 10.844, 16.565], [-5.484, 8.29, 17.587], [-2.989, 8.637, 17.632], [-0.018, 6.505, 17.637], [0.5, 4.024, 17.656], [-2.499, 6.167, 17.722], [2.975, 4.404, 17.717], [-6.968, 6.147, 17.99], [-1.017, 1.894, 17.997], [-3.995, 4.032, 18.042], [-4.742, 6.168, 18.804], [-7.708, 8.272, 18.81], [-1.744, 4.029, 18.824], [-1.252, 7.94, 19.15], [-4.228, 10.034, 19.147], [1.707, 5.818, 19.156], [1.229, 8.292, 19.225], [-1.755, 10.419, 19.221], [-4.724, 12.533, 19.221], [-0.571, 5.75, 20.264], [-3.537, 7.858, 20.265], [2.406, 3.605, 20.252], [-3.487, 4.763, 20.576], [-6.458, 6.876, 20.574], [-0.503, 2.627, 20.577], [-0.808, 8.584, 21.614], [-3.788, 10.704, 21.597], [2.17, 6.458, 21.603], [-2.79, 2.569, 21.683], [-5.769, 4.69, 21.687], [0.193, 0.438, 21.681], [-2.304, 6.453, 22.023], [-5.28, 8.573, 22.017], [0.674, 4.326, 22.012], [-0.066, 6.452, 22.819], [-3.044, 8.583, 22.823], [2.911, 4.326, 22.811], [-4.052, 3.958, 23.163], [-7.031, 6.082, 23.16], [-1.071, 1.832, 23.154], [-1.561, 4.316, 23.221], [-4.542, 6.446, 23.232], [-7.521, 8.568, 23.224], [1.116, 8.139, 24.269], [-1.871, 10.276, 24.285], [4.087, 6.019, 24.261], [-1.801, 7.169, 24.575], [-4.784, 9.298, 24.576], [1.175, 5.034, 24.57]]}}], "notes_on_the_results": {"notes": ["in cells 1 and 2 the two interfaces together are rich in the semiconductor's anions, as the search could choose among a face's endings and add atoms; a real contact with fewer to draw on could have another barrier", "at electron barriers under 0.16 eV the Fermi level is inside r²SCAN's own conduction band, whose electrons may hold the barrier up", "the search could add or remove atoms at the chemical potentials given, as if from a reservoir, and the interface energy includes what that gained; had the two crystals been their only source, with pure elements left over or the alloy's proportions shifted, the same cells would give 1.81 J/m², or less if those elements reacted in turn"]}, "run_times": ["structure search with the learned potential PET-MAD, 2 runs (103 to 156 atoms): 875 to 1,217 s each on 16 vCPUs (AMD EPYC).", "r²SCAN relaxation in our DFT code, 2 runs (103 to 156 atoms): 144 to 463 s each on 16 vCPUs (AMD EPYC, Intel Xeon).", "r²SCAN single point in our DFT code (103 atoms): 496 s on 16 vCPUs (AMD EPYC).", "r²SCAN single point in our DFT code (156 atoms): 263 s on 16 vCPUs (AMD EPYC)."]}